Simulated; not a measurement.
{"formula": "YSc2In3Se6", "space_group": "C2/m", "property": "self-trapping of a carrier as a small polaron", "of": {"carrier": "electron"}, "method": {"name": "r²SCAN+rVV10 supercell at one k-point, searched from several distortions in PBEsol, with the carrier's self-interaction avoided by taking its energy from an orbital of the distorted, neutral cell and its forces from a run with a twentieth of it", "program": "VASP 6.6.1, with our DFT code for the permittivities", "known_error": "In 34 cases in oxides and halides, of which only three were free holes, it agreed with measurement on whether a carrier traps itself."}, "notes": ["A starting distortion around a single atom was calculated for Sc and Y, and for no other element.", "Only a few of the crystal's bonds and sites were distorted, so a trap elsewhere isn't ruled out."], "caution": "The crystal's structure or ground state is in some doubt; see the notes after the results.", "structure": {"cell": {"a": 6.879, "b": 11.895, "c": 7.959, "beta": 106.67}, "sites": [["Y", "2a", 0, 0, 0], ["Sc", "4g", 0, 0.3332, 0], ["In", "2d", 0, 0.5, 0.5], ["In", "4h", 0, 0.1625, 0.5], ["Se", "4i", 0.2799, 0, 0.7994], ["Se", "8j", 0.2414, 0.1733, 0.2053]], "relaxed_in": "r²SCAN+rVV10", "starting_structure": "a calculated one from the Alexandria database"}, "values": {"trapping_energy_eV": 0.0}, "ground_state": {"method": "r²SCAN+rVV10", "program": "our DFT code", "energy_above_hull_meV_per_atom": 40, "magnetic_order": "none"}, "notes_on_the_results": {"notes": ["The supercell has 48 atoms, and its images lie 11.2 Å apart. In that cell, at one mean-value k-point, away from Γ, VASP relaxed three starting distortions with PBEsol, in which none bound the electron, and then the likeliest of them with r²SCAN+rVV10. In r²SCAN+rVV10, at that k-point, the undistorted cell's lowest empty orbital is 68% on Sc, 17% on Y and 10% on Se, counting only what lies within spheres about the atoms, which would miss much of it if it is s-like.", "No self-trapped electron was found. From the likeliest starting structure it spread too far to count as localised in both functionals, even when the forces that it exerts on the atoms were artificially increased. So the trapping energy is given as 0. A large polaron, wider than the cell, isn't ruled out.", "The remaining notes are on the crystal's structure and ground state.", "In r²SCAN+rVV10, a gap as narrow as this crystal's is often half the real one, or less."]}, "run_times": {"this_property": ["Our DFT code, r²SCAN single point (12 atoms, 30 k-points): 13 s on 4 vCPUs (AMD EPYC).", "Our DFT code, r²SCAN single point (12 atoms, 160 k-points): 11 s on 16 vCPUs (AMD EPYC).", "Our DFT code, r²SCAN single point with band energies, 2 runs (12 atoms, 84 k-points): 10 s (bands at 36 k-points) and 17 s (bands at 135 k-points) on 16 vCPUs (AMD EPYC).", "Our DFT code, r²SCAN DFPT Γ-point phonons, permittivity and Born charges with their ground state (12 atoms, 84 k-points, 525-point k-mesh for the density and further k-points of its own for the field's response): 5.2 min on 16 vCPUs (AMD EPYC)."]}}